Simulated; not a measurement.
{"property": "XPS core-level shifts at a defect", "host": "zinc-blende InP", "formula": "InP", "space_group": "F-43m", "defect": "C on a site of P next to C on a site of P", "symbol": "C_P–C_P(+2)", "charge": 2, "series": ["Core-level shifts of C in zinc-blende InP", "Core-level shifts of the host's atoms around a guest on a site of P next to C on a site of P in zinc-blende InP"], "method": "Every value is calculated by DFT, and not measured, in the plane-wave PAW program VASP 6.6.1. The cell has 216 sites, on a lattice from r²SCAN in our DFT code, with one mean-value k-point, a cutoff of 410 eV and the PAW files C, In and P_GW. The In that gets a hole has In_d instead, whose d shell is in the valence, both with the hole and without, but not in the relaxation or the table of atoms. The start is the lowest state of this charge in an earlier search of many sites, shapes and spins, in r²SCAN and HSE06. Its relaxation is in the meta-GGA r²SCAN, as a closed shell. That state's bonds, charges and core levels are used to choose at most three atoms, within 5.5 Å of the defect. On that structure, r²SCAN, the screened hybrid HSE06 and the GGA PBEsol give each one's binding energy as the difference of two total energies (ΔSCF), without and with a whole core hole. Its electron leaves the cell, the valence electrons relax, and the atoms and the other core electrons are held. The hole has no spin, and there is no spin–orbit coupling. Such an energy holds a constant of the PAW file, so only its shift is given, from a reference in the same supercell. Our own code aligns each cell with the perfect one by its far atoms' core levels, and takes out the potential of a charged defect's images, as Kumagai and Oba's point charges (Phys. Rev. B 89, 195205) in the crystal's calculated static permittivity. Bader charges are from critic2, with the smooth valence density summed in the whole density's basins, so they can differ from all-electron ones. None is given for two C atoms that are under 1.3 Å apart, as the division of so short a bond is unreliable. The warm-ups start from neutral atoms' density, which in a charged cell draws a harmless warning from VASP's mixer (BRMIX).", "definitions": "A positive shift is to a higher binding energy. It's that between two peaks of one sample, with one Fermi level, in the limit of few defects. A defect that moves the Fermi level also moves all the peaks together, which isn't counted. A charged defect's own potential is counted, with no screening by free carriers or by a nearby defect of the other sign. The initial-state part is from the Kohn–Sham core level in the ground state, and the screening part is the rest, which is negative where the electrons screen the hole better than at the reference. The final state is the one that an SCF with a closed shell reached, and there are no satellites, widths or intensities. Few atoms lie beside a dilute defect, so a shift doesn't show that its peak could be seen. A small v is a vacancy.", "lab_check": "This method missed its lab check, whose mark was a mean miss of 25%. On 36 shifts of a host's atom with one or two known bonds changed, r²SCAN's mean miss was 0.63 eV, or 56% of the measured shifts' mean size (59% in HSE06 and 52% in PBEsol). Of the 34 that were measured at 0.3 eV or more, it gave 33 the right sign and 1 almost no shift, but it gave the smaller shift of Si–H in silicon the wrong sign. All are lines of O, C, Si, Ge or As, so no metal's line was checked, and none was measured at a lone defect in a bulk crystal. They are of the same bond at a surface, at an interface or in a film, where its strain, screening and charge differ. Our shift was too large in 13 of the 14 where our defect was charged (mostly O–H), and too small in 15 of the 22 where it was neutral. On 6 shifts between two forms of a guest, mostly in heavily doped or implanted samples, r²SCAN's mean miss was 2.55 eV (89%), with every sign right. Most of that miss is from two shifts in SiO₂ between forms of opposite charge, which it made about 2.5 times too large.", "known_error": "In our tests in r²SCAN, a cell about twice as large moved 35 shifts at 16 charged defects by a mean 0.02 eV (1.5% of their mean size) and at most 0.08, and 12 shifts at 6 neutral ones by a mean 0.04 eV (6%) and at most 0.15, at a deep defect in silicon. A cutoff of 600 eV with harder PAW files for the light elements moved 20 shifts by a mean 0.01 eV (0.7%). Like atoms' core levels in the perfect cells differ by up to 0.04 eV, and mostly by under 0.01, so a shift of under 0.1 eV means little. Searching 61 defects again, with three times the random moves, found a lower state at 7 of their 183 stable charges (4%).", "notes": ["In r²SCAN 0.54 electrons lie in Bader basins with no nucleus, in the vacancy or in bonds, and no atom's charge counts them.", "With one k-point, atoms that should be alike beside a deep defect in silicon can differ in their places and shifts, and the most shifted of them is the one given. This host's narrow gap probably gives it the same error."], "lines": [{"line": "C 1s", "atom": "C1", "which": "the defect's own C", "neighbours_in_r²SCAN": "1 C at 1.26 Å and 1 In at 2.32 Å", "against": "the line of C_P(-1) in the same crystal", "shift_eV": {"r²SCAN": 2.26, "HSE06": 2.32, "PBEsol": 1.94}, "agreement_between_methods": "The three methods agree on the sign. They span 0.38 eV, or 17% of their mean size.", "parts_in_r²SCAN_eV": {"initial_state": 1.5, "screening": 0.76}, "alignment_and_images_included_in_r²SCAN_eV": 0.49, "reference_sites_in_r²SCAN": [{"neighbours": "4 In at 2.23 Å", "Bader_charge_e": -1.15}]}, {"line": "C 1s", "atom": "C2", "which": "the defect's own C", "neighbours_in_r²SCAN": "1 C at 1.26 Å and 3 In at 2.35 to 2.53 Å", "against": "the line of C_P(-1) in the same crystal", "shift_eV": {"r²SCAN": 2.03, "HSE06": 2.02, "PBEsol": 1.77}, "agreement_between_methods": "The three methods agree on the sign. They span 0.26 eV, or 13% of their mean size.", "parts_in_r²SCAN_eV": {"initial_state": 1.08, "screening": 0.95}, "alignment_and_images_included_in_r²SCAN_eV": 0.49, "reference_sites_in_r²SCAN": [{"neighbours": "4 In at 2.23 Å", "Bader_charge_e": -1.15}]}, {"line": "In 3d", "atom": "In3", "which": "the In whose bonds the defect changes most, or one of several such, which is on or near a site of its own, 1.9 Å from the nearest part of the defect", "neighbours_in_r²SCAN": "1 C at 2.32 Å, 2 P at 2.62 Å and 1 In at 3.05 Å", "Bader_charge_in_r²SCAN_e": 0.59, "against": "the line of In in the perfect crystal", "shift_eV": {"r²SCAN": 0.56, "HSE06": 0.61, "PBEsol": 0.5}, "agreement_between_methods": "The three methods agree on the sign. They span 0.11 eV, or 20% of their mean size.", "parts_in_r²SCAN_eV": {"initial_state": 0.64, "screening": -0.08}, "alignment_and_images_included_in_r²SCAN_eV": 0.29, "reference_sites_in_r²SCAN": [{"neighbours": "4 P at 2.56 Å", "Bader_charge_e": 0.82}]}], "structure_in_r²SCAN": {"shape": "One C lies 0.93 Å from a 4-fold site of P, with 1 C at 1.26 Å and 3 In at 2.32 to 2.77 Å. One C lies 0.33 Å from a 4-fold site of P, with 1 C at 1.26 Å and 3 In at 2.35 to 2.53 Å. A 4-fold site of P is empty, 3.25 Å from the C and 4.50 Å from the C. Those two atoms are 1.26 Å apart. Of the host's other atoms, these have drawn together: In–In from 4.18 to 3.05 Å.", "largest_force_eV_per_Å": 0.03, "triplet_above_the_closed_shell_at_this_structure_and_k_point_eV": 1.37, "references": {"C_P(-1)": "One C lies on a 4-fold site of P, with 4 In at 2.23 Å."}, "primitive_cell_Å": ["2.9534 -2.9534 0.0000", "-2.9534 0.0000 -2.9533", "2.9534 2.9534 0.0000"], "supercell_matrix": [[-3, -6, -3], [-3, 0, 3], [-3, 0, -3]], "nearest_image_Å": 17.7}, "run_times": ["r²SCAN relaxation in VASP, with core levels and a triplet's single point, 2 runs (216 atoms): 1,358 to 2,559 s each on 16 vCPUs (AMD EPYC).", "r²SCAN relaxation of the perfect cell in VASP, with core levels (216 atoms): 463 s on 16 vCPUs (Intel Xeon).", "r²SCAN single point in VASP, and its Bader charges in critic2, 3 runs (216 atoms): 436 to 872 s each on 16 vCPUs (AMD EPYC).", "r²SCAN single points without a core hole and with each, in VASP, from a semilocal warm-up, 5 runs (216 atoms): 1,211 to 2,929 s each on 16 vCPUs (AMD EPYC).", "HSE06 single point without a core hole, in VASP, from a semilocal warm-up, 5 runs (216 atoms): 1,694 to 3,459 s each on 16 vCPUs (AMD EPYC, Intel Xeon).", "HSE06 single point with a core hole, in VASP, from a semilocal warm-up, 6 runs (216 atoms): 2,378 to 3,692 s each on 16 vCPUs (AMD EPYC, Intel Xeon).", "PBEsol single points without a core hole and with each, in VASP, from a semilocal warm-up, 5 runs (216 atoms): 497 to 1,146 s each on 16 vCPUs (AMD EPYC).", "PBEsol single point without a core hole, in VASP, from a semilocal warm-up (216 atoms): 196 s on 16 vCPUs (Intel Xeon)."]}